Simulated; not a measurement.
{"formula": "GeSi", "crystal": "ordered SiGe", "space_group": "F-43m", "property": "how much a point defect lowers the lattice thermal conductivity", "of": {"defect": "Cu on Si's site", "site": "4c (0.25, 0.25, 0.25)", "charge": -1, "unpaired_electrons": 0, "masses_amu": {"Cu": 63.5, "Si": 28.1}, "1e20_per_cm3_as_percent_of_the_atoms": 0.21}, "method": {"programs": "VASP 6.6.1, with our own scripts for the relaxations and force constants", "steps": ["The defect's spin and starting structure were taken from a separate search of ours in VASP, among several structures.", "The aim was to relax it in r²SCAN in supercells of 64 and 216 sites, and in HSE06 and PBEsol in 64, in a uniform background charge, and to take its force constants from moving the nearby atoms by ±0.02 Å, for its scattering of phonons. The runs have a cutoff of 420 eV and one k-point, away from Γ, but for r²SCAN's relaxation in the small supercell, which has 4 symmetric ones."], "sites_in_the_supercells": {"small": 64, "large": 216}}, "no_result": "Relaxed in r²SCAN, in the small supercell, its highest filled level lies only 0.07 eV below the lowest empty one of that spin. Its vibrations would then mix those levels, which force constants don't describe.", "structure": {"host": {"cell_in_Å": {"r²SCAN": {"a": 5.553}, "HSE06": {"a": 5.546}, "PBEsol": {"a": 5.56}}, "sites_in_r²SCAN": [["Ge", "4a", 0.0, 0.0, 0.0], ["Si", "4c", 0.25, 0.25, 0.25]], "starting_structure": "a calculated one from the Materials Project"}}, "notes": ["VASP prints its BRMIX warning once in a charged cell's first, rough run, since that starts from neutral atoms' density. That one is harmless."], "run_times": ["r²SCAN relaxation in VASP (64 atoms): 749 s on 32 vCPUs (AMD EPYC).", "r²SCAN relaxation in VASP (64 atoms): 242 s on 16 vCPUs (AMD EPYC)."]}